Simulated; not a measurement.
{"formula": "NiPtSnO6", "space_group": "P4_2nm", "property": "Mössbauer parameters", "of": {"nucleus": "119Sn"}, "method": {"name": "r²SCAN", "program": "dft", "known_error": "In our tests its isomer shifts missed 27 measured ones by 0.12 mm/s on average, and its splittings were typically a quarter off, and too large for tin(II)."}, "notes": ["The parameters are for atoms at rest. Velocities are for the γ ray of 23.87 keV. They are calculated without the U, on the structure and in the magnetic order that r²SCAN+U gave. The splitting has the sign of eQVzz, for the excited level's tabulated quadrupole moment Q of −132 mb (Stone, IAEA, INDC(NDS)-0833, 2021).", "The hyperfine field rests on the calculated magnetic order, leaves out its orbital and dipolar parts, and isn't given as a value. At Sb in Pd₂MnSb it was 15% too large (Phys. Rev. C 13, OSTI 7362589).", "The isomer shift is against CaSnO₃ or SnO₂, from the density at the nucleus by a straight line that is fitted to the measured shifts of 27 sites. How well it ranks similar crystals hasn't been tested.", "Spin–orbit coupling is left out, which can move the gradients at and beside Pt and Sn. In our tests it moved some heavy elements' by next to nothing, and Bi's in Bi₂Se₃ by over half.", "The gradients are those of the magnetic state, whose order, uneven filling of the orbitals or slight distortion can give a site a gradient or an asymmetry that the structure's symmetry forbids.", "The remaining notes are on the crystal's structure and ground state.", "The magnetic orders were compared without spin–orbit coupling, which is strong on Pt, and can change which is lowest.", "r²SCAN+U can choose the wrong magnetic order, or give one to a crystal that really has none."], "caution": "The crystal's structure or ground state is in some doubt; see the notes after the results.", "structure": {"cell": {"a": 4.595, "c": 9.411}, "sites": [["Ni", "2a", 0, 0, 0], ["Pt", "2a", 0, 0, 0.335], ["Sn", "2a", 0, 0, 0.668], ["O", "4c", 0.1875, 0.1875, 0.1702], ["O", "4c", 0.1945, 0.1945, 0.4943], ["O", "4c", 0.204, 0.204, 0.8357]], "relaxed_in": "r²SCAN+U (U = 2.4 eV on Ni)", "starting_structure": "a calculated one from the Alexandria database"}, "values": {"sites": {"Sn": {"isomer_shift_mm_per_s": 0.22, "quadrupole_splitting_mm_per_s": -0.67, "Vzz_1e21_V_per_m2": 8.03, "asymmetry": 0.23, "Vzz_axis": "at right angles to c", "contact_hyperfine_field_T": null}}}, "ground_state": {"method": "r²SCAN+U", "program": "dft", "energy_above_hull_meV_per_atom": 89, "magnetic_order": "antiferromagnetic"}, "notes_on_the_results": {"notes": ["At Sn the calculation gives a contact hyperfine field of size 7.7 T.", "By Löwdin's projections, Sn's valence shell holds 0.84 s and 1.45 p electrons, of which the p orbital along the axis of Vzz holds 0.46 electrons, and the two across it 0.49 each on average. These counts move charge from anions to cations, so they compare only between sites with like neighbours, and to about 0.03 electron. In our tests an imbalance of under 0.2 electron followed the gradient poorly. In a few test crystals an s electron was worth about +3.6 mm/s of shift, and a p electron −0.4.", "The remaining notes are on the crystal's structure and ground state.", "The electrons with a U may settle in several states, and this is the lowest that a search found in this cell.", "The crystal comes out as a metal with its U, which suits insulators: a U favours moments, and an order of charges or orbitals that would open a gap can be missed."]}, "run_times": {"this_property": ["r²SCAN single point (36 atoms, 32 k-points, spin-polarised): 2.4 min on 4 vCPUs (AMD EPYC).", "r²SCAN single point, 2 runs (36 atoms, 243 k-points, spin-polarised): 2.4 min each on 16 vCPUs (AMD EPYC).", "r²SCAN single point with electric field gradients, 2 runs (36 atoms, spin-polarised): 2.0 min (243 k-points) and 2.0 min (147 k-points) on 16 vCPUs (AMD EPYC).", "Together these used 2.5 vCPU-hours."]}}